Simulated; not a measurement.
{"formula": "Ca3MgO4", "space_group": "Cmmm", "property": "electric field gradients and quadrupole couplings", "method": {"name": "r²SCAN", "program": "dft", "known_error": "In our tests on 74 crystals, 83 quadrupole couplings of various elements lay typically 10% from the measured ones, and within 25% four times in five, though small ones can be far off."}, "notes": ["The gradients are for atoms at rest. Vzz is the tensor's principal value of largest size. A coupling is the size of eQVzz/h, for the isotope's tabulated quadrupole moment Q (Stone, IAEA, INDC(NDS)-0833, 2021). A site's number counts its element's sites in the structure's order.", "The remaining notes are on the crystal's structure and ground state.", "The gap in r²SCAN is typically 20 to 30% too narrow, by our tests."], "caution": "Some of these results are doubtful; see the notes after them.", "values": {"sites": {"Ca1": {"Vzz_1e21_V_per_m2": -0.86, "asymmetry": 0.83, "isotope": "43Ca", "quadrupole_coupling_size_MHz": 0.852, "highest_NQR_line_MHz": 0.169}, "Ca2": {"Vzz_1e21_V_per_m2": -1.41, "asymmetry": 1.0, "isotope": "43Ca", "quadrupole_coupling_size_MHz": 1.39, "highest_NQR_line_MHz": 0.265}, "Mg": {"Vzz_1e21_V_per_m2": 0.27, "asymmetry": 0.23, "Vzz_axis": "along a", "isotope": "25Mg", "quadrupole_coupling_size_MHz": 1.32, "highest_NQR_line_MHz": 0.391}, "O1": {"Vzz_1e21_V_per_m2": -2.72, "asymmetry": 0.21, "isotope": "17O", "quadrupole_coupling_size_MHz": 1.69, "highest_NQR_line_MHz": 0.502}, "O2": {"Vzz_1e21_V_per_m2": 2.66, "asymmetry": 0.01, "isotope": "17O", "quadrupole_coupling_size_MHz": 1.65, "highest_NQR_line_MHz": 0.494}}}, "structure": {"cell": {"a": 6.602, "b": 9.329, "c": 3.302}, "sites": [["Ca", "2a", 0, 0, 0], ["Ca", "4f", 0.25, 0.25, 0.5], ["Mg", "2b", 0.5, 0, 0], ["O", "4h", 0.2641, 0, 0.5], ["O", "4i", 0, 0.2577, 0]], "relaxed_in": "r²SCAN", "starting_structure": "a calculated one from the Alexandria database"}, "ground_state": {"method": "r²SCAN", "program": "dft", "energy_above_hull_meV_per_atom": 85, "magnetic_order": "none"}, "notes_on_the_results": {"notes": ["Where the asymmetry is near 1, Vzz's sign and axis say little."]}, "run_times": {"this_property": ["r²SCAN single point with electric field gradients (8 atoms, 384 k-points): 6 s on 4 vCPUs (AMD EPYC)."]}}